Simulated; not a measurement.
{"subject": "BP with S on 1.56% of the P sites (6.7×10²⁰ cm⁻³)", "series": ["Dopants on 1.56% of the P sites of BP (6.7×10²⁰ cm⁻³)", "S on P in BP"], "host": {"name": "BP", "space_group": "F-43m", "conventional_vectors_ang": {"a": [4.536, 0.0, 0.0], "b": [0.0, 4.536, 0.0], "c": [0.0, 0.0, 4.536]}, "about": "Its lattice was relaxed beforehand in our DFT code, with r²SCAN.", "conduction_edge_at": "0.82 of the way from Γ to X", "valence_edge_at": "Γ"}, "cell": {"about": "One neutral dopant in a periodic cell with the undoped lattice, so the dopants form an ordered array, all of them substitutional, with no pairs, clusters or compensating defects. It doesn't show whether so much can be dissolved, or how much of it would be active in a real sample. In particular, one neutral dopant can't form a negative DX centre by taking another's electron.", "formula": "B64P63S", "nearest_dopants_apart_ang": 12.8, "vectors_ang": [[0.0, 9.072, 9.072], [9.072, 0.0, 9.072], [9.072, 9.072, 0.0]]}, "structure": {"method": "r²SCAN in VASP 6.6.1 (our patched build), on a k-mesh of 3×3×3, through Γ, with our own optimiser. PBEsol first relaxed 6 starts with no symmetry in a cell of 64 atoms: the dopant on its site, with its neighbours moved out or in, with a bond broken in either of two ways, and shaken. r²SCAN then relaxed the lowest few there, each with the symmetry that it nearly had, and the best once more with no symmetry and a bond stretched. The lowest, and up to three others that might be lower at this concentration, were then relaxed in this cell. A form with less symmetry is taken only if it's lower by about 0.03 eV. In r²SCAN, a dopant whose valence differs from the replaced atom's began with a moment, and unless one is given lost it, or was lower without it. A hybrid's own relaxation, which wasn't run, might trap a carrier that this leaves free.", "site": "P site, beside 4 B", "point_group": "-43m", "keeps_the_site's_symmetry": true, "dopant's_move_ang": 0.0, "bonds_ang": ["B 1.995", "B 1.995", "B 1.995", "B 1.995"], "the_replaced_atom's_bonds_ang": ["B 1.964", "B 1.964", "B 1.964", "B 1.964"], "atoms_near_the_dopant_ang": ["S 0.000 0.000 0.000", "B 1.152 1.152 -1.152", "B -1.152 -1.152 -1.151", "B 1.151 -1.152 1.152", "B -1.152 1.152 1.152", "P 2.272 2.272 0.011", "P 2.272 0.011 2.272", "P 0.011 -2.272 -2.272", "P 2.272 -0.011 -2.272", "P 2.272 -2.272 -0.011", "P -2.272 -2.272 0.011", "P -0.011 -2.272 2.272", "P -2.272 0.011 -2.272", "P -0.011 2.272 -2.272", "P 0.011 2.272 2.272", "P -2.272 -0.011 2.272", "P -2.272 2.272 -0.011", "B 1.134 -1.134 -3.407", "B 3.407 -1.134 -1.134", "B 1.134 -3.407 -1.134", "B -1.134 -3.407 1.134", "B 3.407 1.134 1.134", "B -1.134 1.134 -3.407", "B 1.134 3.407 1.134", "B -3.407 -1.134 1.134", "B -1.134 -1.134 3.407", "B 1.134 1.134 3.407", "B -1.134 3.407 -1.134", "B -3.407 1.134 -1.134"]}, "lattice_strain": {"method": "r²SCAN in VASP 6.6.1 (our patched build): the doped cell's stress, less the undoped cell's and corrected for the plane waves' cutoff and the forces left on its atoms, over the host's stiffness. This is the strain that would free the cell, to first order, averaged over the dopant's orientations. It includes the free carriers' own effect. The bands below are at the undoped lattice, and the gap's further change is the undoped host's under this strain, in r²SCAN.", "known_error": "Against measured lattices, for 17 dopants in Si, Ge, diamond, GaAs, GaSb and two oxides, the median error in the strain over the dopants' density was 0.25 Å³, or 9%, with every sign right, which passed our check. In those oxides, Nb's in SrTiO₃ was 1% too large, and Sn's in In₂O₃ 37% too small. It has no layered host.", "mean_linear_strain_percent": -0.015, "linear_strain_over_the_dopants'_density_ang3": -0.22, "gap's_further_change_eV": -0.001}, "bands": {"method": "Each method is a self-consistent run in VASP 6.6.1 (our patched build) on the structure above, with a Gaussian smearing of 0.08 eV and no spin–orbit coupling. Our own script unfolds its orbitals by projecting them on the host's Bloch states. A doped cell's band edge is where most of the weight of the host's edge state has gone, so the dopant's own states may lie in the gap beyond it. Where the dopant splits degenerate states, an edge or valley is the mean of those that fold onto one k-point of the cell. Changes are from the same cell with no dopant, and an edge's own shift is against the mean potential at the cores of the host's atoms beyond the dopant's neighbours. A share on an atom is that of the weight within all the atoms' spheres. Carriers count as free where over half of their orbital (or 35%, if that gives a whole number of them) lies on the host's few states nearest the edge, or nearly all on its nearest dozen, and the edge itself holds some. Two filled orbitals that share one such state evenly count as one. The plane waves reach 330 eV, with the PAW files B_GW, P_GW and S_GW. The undoped host's Fermi surface for that many carriers comes from fine k-meshes of its primitive cell, in the same method, at 0 K, and gives the rigid bands' values. The unfolded band's shift and slope at 2 pairs of k-points then give the values with the dopant, and those with the same carriers in a uniform background in its place. Those points lie away from the array's Bragg planes, on HSE06's surface for the nearest of 0.5, 1, 2 or 3 carriers in the cell. An ordered array also slows an orbital just by mixing in the host's states that it folds nearby, as a random alloy wouldn't. So the slope is divided by that which the same mixture of up to 14 of the nearest would have in the rigid bands. The Fermi level and the edges keep the array's repulsion between those states, except among nearly level ones, whose mean is taken. The optical mass is ne²/ε₀ωp², with ωp unscreened, so a measured plasma edge lies lower by about √ε∞. It has no enhancement by phonons. None of these functionals has the carriers' dynamical screening, which narrows a real doped crystal's gap, and only the hybrid has part of their exchange. The array folds host states near the conduction edge onto each other, and the dopant's self-consistent potential mixes them. The scattering potential is the root-mean-square matrix element between those that first become nearly level, about 0.04 eV from the edge and 0.69 Å⁻¹ apart, times the cell's volume. Where a second band is nearly level at the same wavevector, the mean includes the element with it too, which may be zero by symmetry. In the Born approximation the rate of scattering between them goes as its square. It isn't a mobility, and says nothing of scattering between other states. It's left out where the dopant mixes them strongly with further levels.", "known_error": "The masses missed our check against measured plasma energies: for 10 pairs of host and dopant, HSE06's median error was 32%, and the meta-GGAs' 19 to 34%. In HSE06, Mo in In₂O₃ got no mass, and counts as a miss. P in Ge was within 1%, Sn in In₂O₃ about 10% too light, C in GaAs 45% too heavy, and Nb in SrTiO₃ 65% too light. Two labs' masses for Al in ZnO themselves differ by a factor of 1.8. The rise of the absorption edge, or of the Fermi level over the valence edge, missed our check: for 10 donors in oxides and GaN, HSE06's was always above the measured one, by a median of 0.24 eV, or 82%, and the meta-GGAs' by 0.23 to 0.29 eV. It had the right order in 39 of the 41 pairs of one lab's samples that differ by over 0.05 eV. The gap's narrowing by carriers missed our check: for Si in β-Ga₂O₃ and Zn in GaAs, HSE06 gave only about 12% of that inferred from measurements, and the meta-GGAs about 5%. In our tests on F in ZnO and Al in Si, a cutoff of 620 eV with finer grids moved the meta-GGAs' change of gap, Fermi level and mass by at most 1%. For Al in 54 atoms of Si, a finer k-mesh moved HSE06's by 3%, 1% and under 1%. The array's shape matters. For 147 dopants in two shapes of cell, scaled to one concentration, r²SCAN's change of gap differed by a median of 0.012 eV (28% of it), and for one in ten by over 0.04 eV, or more than its own size. Between two shapes of cell, for 120 donors and acceptors in r²SCAN, the dopant's effect on the Fermi level differed by a median of 0.006 eV (2% of its depth), and for one in ten by over 0.04 eV (9%). Its effect on the mass differed by under 4% of the mass for nine in ten.", "HSE06, a screened hybrid": {"k_mesh": "2×2×2, through Γ", "spin": "It was run without spin.", "outcome": "Each dopant gives 1 free electron to the host's conduction band, or 6.7×10²⁰ cm⁻³.", "undoped_gap_eV": 1.963, "gap_change_eV": -0.034, "conduction_edge": {"shift_eV": -0.071, "weight_kept_percent": 98, "on_the_dopant_percent": 2.5}, "valence_edge": {"shift_eV": -0.038, "weight_kept_percent": 99, "on_the_dopant_percent": 0.4}, "free_electrons": {"with_the_dopant": {"fermi_level_above_the_conduction_edge_eV": 0.194, "fermi_level_above_the_valence_edge_eV": 2.123, "optical_mass_in_electron_masses": 0.376, "unscreened_plasma_energy_eV": 1.57}, "undoped_in_a_uniform_background": {"gap_change_eV": -0.021, "fermi_level_above_the_conduction_edge_eV": 0.201, "optical_mass_in_electron_masses": 0.366, "unscreened_plasma_energy_eV": 1.59}, "undoped_with_rigid_bands": {"fermi_level_above_the_conduction_edge_eV": 0.2, "optical_mass_in_electron_masses": 0.368, "unscreened_plasma_energy_eV": 1.58, "states_at_the_fermi_level_per_eV_cm3": 5.2e+21}}, "band_at_the_fermi_surface": {"slope_over_the_undoped_band's": 0.98, "at_each_pair_of_k_points": [0.98, 0.98], "with_only_the_seven_nearest_put_down_to_the_array": 0.98, "with_the_array's_own_slowing": 0.94, "weight_kept_percent": 93, "on_the_dopant_percent": 3.2, "mostly_in_its_shell": "s", "on_the_replaced_atom_when_undoped_percent": 1.0}, "scattering_potential_for_electrons_eV_ang3": 5.0}, "r²SCAN, a meta-GGA": {"k_mesh": "6×6×6, through Γ", "spin": "It was run without spin.", "outcome": "Each dopant gives 1 free electron to the host's conduction band, or 6.7×10²⁰ cm⁻³.", "undoped_gap_eV": 1.411, "gap_change_eV": -0.019, "conduction_edge": {"shift_eV": -0.057, "weight_kept_percent": 98, "on_the_dopant_percent": 2.6}, "valence_edge": {"shift_eV": -0.038, "weight_kept_percent": 99, "on_the_dopant_percent": 0.4}, "free_electrons": {"with_the_dopant": {"fermi_level_above_the_conduction_edge_eV": 0.187, "fermi_level_above_the_valence_edge_eV": 1.579, "optical_mass_in_electron_masses": 0.384, "unscreened_plasma_energy_eV": 1.55}, "undoped_in_a_uniform_background": {"gap_change_eV": -0.005, "fermi_level_above_the_conduction_edge_eV": 0.193, "optical_mass_in_electron_masses": 0.374, "unscreened_plasma_energy_eV": 1.57}, "undoped_with_rigid_bands": {"fermi_level_above_the_conduction_edge_eV": 0.193, "optical_mass_in_electron_masses": 0.374, "unscreened_plasma_energy_eV": 1.57, "states_at_the_fermi_level_per_eV_cm3": 5.2e+21}, "rigid_bands'_change_with_spin_orbit_coupling": {"fermi_level's_depth_eV": 0.0, "optical_mass_percent": 0}}, "band_at_the_fermi_surface": {"slope_over_the_undoped_band's": 0.97, "at_each_pair_of_k_points": [0.97, 0.98], "with_only_the_seven_nearest_put_down_to_the_array": 0.97, "with_the_array's_own_slowing": 0.94, "weight_kept_percent": 93, "on_the_dopant_percent": 3.3, "mostly_in_its_shell": "d", "on_the_replaced_atom_when_undoped_percent": 1.0}, "scattering_potential_for_electrons_eV_ang3": 8.0}, "TASK, a meta-GGA made for band gaps": {"k_mesh": "6×6×6, through Γ", "spin": "It was run without spin.", "outcome": "Each dopant gives 1 free electron to the host's conduction band, or 6.7×10²⁰ cm⁻³.", "undoped_gap_eV": 1.479, "gap_change_eV": -0.019, "conduction_edge": {"shift_eV": -0.062, "weight_kept_percent": 98, "on_the_dopant_percent": 2.6}, "valence_edge": {"shift_eV": -0.042, "weight_kept_percent": 99, "on_the_dopant_percent": 0.5}, "free_electrons": {"with_the_dopant": {"fermi_level_above_the_conduction_edge_eV": 0.194, "fermi_level_above_the_valence_edge_eV": 1.654, "optical_mass_in_electron_masses": 0.358, "unscreened_plasma_energy_eV": 1.61}, "undoped_in_a_uniform_background": {"gap_change_eV": -0.01, "fermi_level_above_the_conduction_edge_eV": 0.199, "optical_mass_in_electron_masses": 0.35, "unscreened_plasma_energy_eV": 1.62}, "undoped_with_rigid_bands": {"fermi_level_above_the_conduction_edge_eV": 0.199, "optical_mass_in_electron_masses": 0.35, "unscreened_plasma_energy_eV": 1.62, "states_at_the_fermi_level_per_eV_cm3": 4.9e+21}}, "band_at_the_fermi_surface": {"slope_over_the_undoped_band's": 0.98, "at_each_pair_of_k_points": [0.97, 0.98], "with_only_the_seven_nearest_put_down_to_the_array": 0.98, "with_the_array's_own_slowing": 0.95, "weight_kept_percent": 95, "on_the_dopant_percent": 3.1, "mostly_in_its_shell": "d", "on_the_replaced_atom_when_undoped_percent": 1.0}, "scattering_potential_for_electrons_eV_ang3": 14.0}, "LAK, a meta-GGA made for gaps and bonding": {"k_mesh": "6×6×6, through Γ", "spin": "It was run without spin.", "outcome": "Each dopant gives 1 free electron to the host's conduction band, or 6.7×10²⁰ cm⁻³.", "undoped_gap_eV": 1.768, "gap_change_eV": -0.024, "conduction_edge": {"shift_eV": -0.062, "weight_kept_percent": 97, "on_the_dopant_percent": 3.0}, "valence_edge": {"shift_eV": -0.038, "weight_kept_percent": 99, "on_the_dopant_percent": 0.4}, "free_electrons": {"with_the_dopant": {"fermi_level_above_the_conduction_edge_eV": 0.181, "fermi_level_above_the_valence_edge_eV": 1.925, "optical_mass_in_electron_masses": 0.387, "unscreened_plasma_energy_eV": 1.54}, "undoped_in_a_uniform_background": {"gap_change_eV": -0.005, "fermi_level_above_the_conduction_edge_eV": 0.188, "optical_mass_in_electron_masses": 0.375, "unscreened_plasma_energy_eV": 1.57}, "undoped_with_rigid_bands": {"fermi_level_above_the_conduction_edge_eV": 0.188, "optical_mass_in_electron_masses": 0.376, "unscreened_plasma_energy_eV": 1.57, "states_at_the_fermi_level_per_eV_cm3": 5.4e+21}}, "band_at_the_fermi_surface": {"slope_over_the_undoped_band's": 0.97, "at_each_pair_of_k_points": [0.96, 0.97], "with_only_the_seven_nearest_put_down_to_the_array": 0.97, "with_the_array's_own_slowing": 0.93, "weight_kept_percent": 93, "on_the_dopant_percent": 3.7, "mostly_in_its_shell": "d", "on_the_replaced_atom_when_undoped_percent": 1.0}, "scattering_potential_for_electrons_eV_ang3": 11.0}, "agreement": "The methods agree on the number of free carriers. At the undoped lattice the gap narrows in HSE06, r²SCAN, TASK and LAK. Against the rigid bands', the optical mass changes by no more than 8% in HSE06, r²SCAN, TASK and LAK."}, "run_times": ["PBEsol relaxation of a doped cell in VASP, 6 runs (64 atoms): 140 to 246 s each on 8 vCPUs (AMD EPYC, Intel Xeon).", "r²SCAN relaxation of a doped cell in VASP, 2 runs (64 to 128 atoms): 459 to 546 s each on 16 vCPUs (AMD EPYC, Intel Xeon).", "r²SCAN relaxation of a doped cell in VASP (64 atoms): 660 s on 32 vCPUs (AMD EPYC).", "r²SCAN bands of the doped cell in VASP (128 atoms): 914 s on 32 vCPUs (AMD EPYC).", "r²SCAN stress of the doped cell in VASP (128 atoms): 1,780 s on 32 vCPUs (AMD EPYC).", "r²SCAN stress of the undoped cell in VASP (128 atoms): 1,721 s on 32 vCPUs (AMD EPYC).", "r²SCAN bands of the undoped cell in VASP (128 atoms): 1,613 s on 32 vCPUs (AMD EPYC).", "r²SCAN bands of the undoped cell with carriers in a uniform background in VASP (128 atoms): 2,878 s on 32 vCPUs (Intel Xeon).", "TASK bands of the doped cell in VASP (128 atoms): 882 s on 32 vCPUs (AMD EPYC).", "TASK bands of the undoped cell in VASP (128 atoms): 933 s on 32 vCPUs (Intel Xeon).", "TASK bands of the undoped cell with carriers in a uniform background in VASP (128 atoms): 827 s on 32 vCPUs (Intel Xeon).", "LAK bands of the doped cell in VASP (128 atoms): 1,292 s on 32 vCPUs (AMD EPYC).", "LAK bands of the undoped cell in VASP (128 atoms): 887 s on 32 vCPUs (Intel Xeon).", "LAK bands of the undoped cell with carriers in a uniform background in VASP (128 atoms): 660 s on 32 vCPUs (AMD EPYC).", "HSE06 bands of the doped cell in VASP (128 atoms): 4,798 s on 32 vCPUs (AMD EPYC).", "HSE06 bands of the undoped cell in VASP (128 atoms): 8,544 s on 32 vCPUs (AMD EPYC).", "HSE06 bands of the undoped cell with carriers in a uniform background in VASP (128 atoms): 6,929 s on 32 vCPUs (Intel Xeon)."]}